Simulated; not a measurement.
{"formula": "C26H27NO4", "space_group": "P1", "property": "Bader charges", "method": {"name": "r²SCAN+rVV10, with Bader's analysis of the density", "program": "our DFT code", "known_error": "In our tests on over 100 crystals, our DFT code's and VASP's mean charges of an element differed by 0.01 e in the median, and by about 0.3 e at most, in perchlorates, where our DFT code's match a calculation with all the electrons."}, "notes": ["Sites are numbered by element in the order of the structure's list, and are given only where an element's atoms differ by 0.05 e or more.", "A Bader charge is not an oxidation state: in a salt it's usually smaller, and in an alloy it also counts how the atoms share the space.", "Our own script averages the atoms' charges, and gives any maximum of the density on a bond between two like atoms of a non-metal or metalloid to those atoms.", "The remaining notes are on the crystal's structure and ground state.", "In a crystal of molecules, the gap in r²SCAN+rVV10 was typically 35 to 45% narrower than by G₀W₀ in our tests."], "structure": {"cell": {"a": 5.947, "b": 8.987, "c": 10.822, "alpha": 74.53, "beta": 72.79, "gamma": 76.1}, "sites": [["C", "1a", 0, 0, 0], ["C", "1a", -0.0182, 0.047, 0.5137], ["C", "1a", -0.0037, 0.8998, 0.491], ["C", "1a", 0.1027, 0.461, 0.601], ["C", "1a", 0.1071, 0.4812, 0.4584], ["C", "1a", 0.1168, 0.5277, 0.1905], ["C", "1a", 0.2652, 0.5705, 0.3607], ["C", "1a", 0.2682, 0.5975, 0.2284], ["C", "1a", 0.5163, 0.7894, 0.1664], ["C", "1a", 0.5232, 0.7933, 0.7935], ["C", "1a", 0.5839, 0.2218, 1.0013], ["C", "1a", 0.6049, 0.133, 0.4551], ["C", "1a", 0.6152, 0.2265, 0.7631], ["C", "1a", 0.6192, -0.0148, 0.4323], ["C", "1a", 0.6694, 0.5707, 0.6986], ["C", "1a", 0.6746, 0.172, 0.113], ["C", "1a", 0.6999, 0.1617, 0.8882], ["C", "1a", 0.7715, 0.3236, 0.5244], ["C", "1a", 0.7865, 0.165, 0.4955], ["C", "1a", 0.8149, 0.8686, 0.4495], ["C", "1a", 0.8645, 0.425, 0.6923], ["C", "1a", 0.8843, 0.0624, 0.112], ["C", "1a", 0.908, 0.0492, 0.8888], ["C", "1a", 0.9552, 0.4145, 0.422], ["C", "1a", 0.9632, 0.4373, 0.2872], ["C", "1a", 0.984, 0.4937, 0.0144], ["H", "1a", 0.0263, 0.5336, 0.9073], ["H", "1a", 0.0207, 0.3655, 0.0408], ["H", "1a", 0.1203, 0.0716, 0.5478], ["H", "1a", 0.147, 0.5629, 0.6189], ["H", "1a", 0.1599, 0.9116, 0.0009], ["H", "1a", 0.1484, 0.8092, 0.507], ["H", "1a", 0.2385, 0.3612, 0.6288], ["H", "1a", 0.3815, 0.6223, 0.3911], ["H", "1a", 0.3541, 0.7556, 0.8499], ["H", "1a", 0.3833, 0.8612, 0.2309], ["H", "1a", 0.4254, 0.3117, 1.0006], ["H", "1a", 0.4513, 0.2241, 0.4416], ["H", "1a", 0.4465, 0.3103, 0.7829], ["H", "1a", 0.505, 0.8704, 0.699], ["H", "1a", 0.4776, 0.9617, 0.4], ["H", "1a", 0.5851, 0.8507, 0.8508], ["H", "1a", 0.5782, 0.1327, 0.7291], ["H", "1a", 0.5969, 0.8645, 0.075], ["H", "1a", 0.6559, 0.7217, 0.2163], ["H", "1a", 0.583, 0.2211, 0.1997], ["H", "1a", 0.5944, 0.3925, 0.517], ["H", "1a", 0.7946, 0.5355, 0.0551], ["H", "1a", 0.8261, 0.754, 0.431], ["H", "1a", 0.8448, 0.3848, 0.259], ["H", "1a", 0.8898, 0.3837, 0.7927], ["H", "1a", 0.9567, 0.0251, 0.1984], ["H", "1a", 0.9991, 0.003, 0.8004], ["O", "1a", 0.1337, 0.5597, 0.0587], ["O", "1a", 0.4049, 0.6902, 0.1289], ["O", "1a", 0.5019, 0.603, 0.6484], ["O", "1a", 0.7043, 0.6577, 0.7719], ["N", "1a", 0.8023, 0.2977, 0.6586]], "relaxed_in": "r²SCAN+rVV10", "starting_structure": "a measured one from the Crystallography Open Database"}, "values": {"mean_charges_e": {"C": 0.17, "H": 0.05, "O": -1.18, "N": -1.09}, "charges_of_unlike_sites_e": {"C1": -0.05, "C2": -0.05, "C3": -0.05, "C4": 0.02, "C5": -0.02, "C6": 0.54, "C7": -0.03, "C8": 0.53, "C9": 0.45, "C10": 0.42, "C11": -0.05, "C12": -0.07, "C13": 0.35, "C14": -0.05, "C15": 1.62, "C16": -0.05, "C17": -0.03, "C18": 0.38, "C19": -0.03, "C20": -0.04, "C21": 0.4, "C22": -0.05, "C23": -0.06, "C24": -0.03, "C25": -0.04, "C26": 0.44, "H1": 0.06, "H2": 0.04, "H3": 0.05, "H4": 0.06, "H5": 0.07, "H6": 0.05, "H7": 0.02, "H8": 0.05, "H9": 0.07, "H10": 0.03, "H11": 0.05, "H12": 0.05, "H13": 0.01, "H14": 0.06, "H15": 0.05, "H16": 0.05, "H17": 0.04, "H18": 0.06, "H19": 0.04, "H20": 0.05, "H21": 0.03, "H22": 0.06, "H23": 0.06, "H24": 0.06, "H25": 0.05, "H26": 0.06, "H27": 0.05, "O1": -1.16, "O2": -1.15, "O3": -1.24, "O4": -1.15}, "mean_basin_volumes_Å3": {"C": 9.8, "H": 6.6, "O": 15.3, "N": 10.3}}, "ground_state": {"method": "r²SCAN+rVV10", "program": "our DFT code", "energy_above_hull_meV_per_atom": 193, "magnetic_order": "none"}, "notes_on_the_results": {"notes": ["The basins leave out 3% of the cell, where the density is under 0.001 electrons per bohr³.", "The remaining notes are on the crystal's structure and ground state.", "Its volume ends 6% smaller than in the measured structure from which it began. The calculation leaves out thermal and zero-point expansion."]}, "run_times": {"this_property": ["Our DFT code, r²SCAN+rVV10 single point with Bader charges (58 atoms, 84 k-points): 47 s on 16 vCPUs (AMD EPYC)."]}}